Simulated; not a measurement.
{"formula": "CaCu4Al", "space_group": "Cmmm", "property": "phonon-limited electrical resistivity", "method": {"name": "Harmonic phonons and their coupling to the electrons by linear response in r²SCAN, without spin–orbit coupling, and then the Boltzmann equation, whose result our own script scales to the converged plasma energy", "program": "dft", "known_error": "In our tests it gave 0.35 to 1.6 times the measured resistivities of 37 compounds, and typically 0.85 times."}, "notes": ["The mesh of phonons stands for a supercell 12 Å wide. The electrons' smearing of 0.4 eV, with which the phonons were calculated, can hide a weak charge-density wave. For the sums over the Fermi surface, the phonons and their coupling were interpolated onto a much denser mesh.", "The resistivity that is given without an axis is the inverse of the conductivity's mean over directions, the mean free path is a mean too, and the plasma energy a root mean square.", "In our tests on 20 superconductors, λ in r²SCAN was typically 1.5 times the value inferred from experiment."], "caution": "Some of these results are doubtful; see the notes after them.", "structure": {"cell": {"a": 5.171, "b": 8.774, "c": 4.065}, "sites": [["Ca", "2a", 0, 0, 0], ["Cu", "4f", 0.25, 0.25, 0.5], ["Cu", "4i", 0, 0.3346, 0], ["Al", "2c", 0.5, 0, 0.5]], "relaxed_in": "r²SCAN", "starting_structure": "a guess, made by putting other elements into another crystal's structure, and relaxing or resizing it with learned potentials"}, "values": {"resistivity_300K_microohm_cm": 8.4, "resistivity_by_axis_300K_microohm_cm": {"a": 13, "b": 7.7, "c": 6.8}, "resistivity_rise_300K_percent_per_K": 0.37, "resistivity_77K_microohm_cm": 1.3, "resistivity_of_8nm_wire_along_best_of_three_axes_300K_microohm_cm": 13, "current_weighted_mean_free_path_300K_nm": 11, "drude_lifetime_300K_fs": 12, "electronic_thermal_conductivity_by_wiedemann_franz_300K_W_per_m_K": 87, "plasma_energy_eV": 6.9, "plasma_energy_by_axis_eV": {"a": 5.6, "b": 7.1, "c": 7.7}, "root_mean_square_fermi_speed_1e6_m_per_s": 0.78, "states_of_both_spins_at_fermi_level_per_eV_per_atom": 0.46, "electron_phonon_coupling_lambda": 0.34, "transport_electron_phonon_coupling": 0.35, "phonon_energy_below_which_half_of_the_transport_coupling_lies_meV": 16, "phonon_energy_below_which_half_of_the_resistivity_at_77K_lies_meV": 14}, "ground_state": {"method": "r²SCAN", "program": "dft", "energy_above_hull_meV_per_atom": 0, "magnetic_order": "none"}, "notes_on_the_results": {"notes": ["In μΩ cm, the resistivity is 1207 times the transport coupling, λ_tr, over the square of the plasma energy in eV, times 0.95 for how fully 300 K excites the phonons, and times 1.00 for the rest: the current favours the states that scatter least, and the bands change within kT of the Fermi level. The rise with temperature and the value at 77 K are by Ziman's formula, which at 77 K lay 10 to 80% above the full Boltzmann equation in our tests.", "The wire is a square one along c, the best of three directions at right angles, whose walls scatter every electron diffusely. Wires in other directions may differ: in our two tests on cubic metals, they gave up to 7% more in NiAl, and about twice as much in ReO₃.", "The mean free path isn't scaled to the converged plasma energy, and its convergence with the mesh for the Fermi surface wasn't checked. With an eighth of the points on the mesh for the Fermi surface, the resistivity comes out within 1%, and the wire's differs by 1%. The full mesh's density of states is within 3% of the converged one. The phonons' own mesh wasn't refined. The phonons were calculated directly at none of the wavevectors that would double the primitive cell, so an instability there could be missed."]}, "run_times": {"this_property": ["r²SCAN single point, 2 runs (6 atoms): 7 s (90 k-points) and 21 s (1,000 k-points) on 4 vCPUs (Intel Xeon).", "r²SCAN relaxation (6 atoms, 420 k-points, 2 steps): 16 s on 4 vCPUs (Intel Xeon).", "r²SCAN DFPT electron–phonon coupling with its ground state, Boltzmann resistivity and Eliashberg equations (6 atoms, 9×9×9 k-mesh, 3×3×3 q-mesh, 20×20×20 fine k- and q-mesh): 8.0 min on 60 vCPUs (Intel Xeon).", "Together these used 8.0 vCPU-hours."]}}